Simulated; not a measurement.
{"formula": "InGa2As3", "space_group": "Cc", "property": "point defect", "of": {"defect": "As on In's site"}, "method": {"name": "HSE06 supercell at one k-point, with the atoms held where r²SCAN+rVV10 left them after a search in PBEsol, and corrected for its size", "program": "VASP 6.6.1, with our DFT code for the band gap and the permittivities, and pydefect 0.10.1 for the correction", "known_error": "This sort of defect wasn't checked systematically, but donors' levels deeper than 0.1 eV were 0.3 eV from measured ones on average, and anion vacancies' 0.5 eV."}, "notes": ["Charges from +2 to −4 were calculated, in a supercell of 48 atoms whose images lie 10.8 Å apart. There, at one mean-value k-point, away from Γ, VASP relaxed 25 defect structures with PBEsol, and then, with r²SCAN+rVV10, the best at each charge that the defect held. A relaxation stops, often at its first step in the second functional, once it is predicted to gain under 4 meV more in the first or 8 meV in the second, and that gain is counted. One that runs out of steps may have up to 50 meV left. The size correction (after Kumagai and Oba) uses a static permittivity of 14.3 to 14.4 by axis.", "Only the nearest neighbours are listed, so longer bonds may be left out."], "caution": "Some of these results are doubtful; see the notes after them.", "structure": {"cell": {"a": 7.085, "b": 12.295, "c": 7.073, "beta": 109.27}, "sites": [["In", "4a", 0, 0.086, 0], ["Ga", "4a", 0.0003, 0.417, -0.0001], ["Ga", "4a", 0.4992, 0.246, -0.0006], ["As", "4a", 0.364, 0.4071, 0.1102], ["As", "4a", 0.3675, 0.2399, 0.6302], ["As", "4a", 0.3918, 0.0817, 0.1321]], "relaxed_in": "r²SCAN+rVV10", "starting_structure": "a calculated one from the Alexandria database"}, "values": {"host_band_gap_eV": 1.01, "stable_charges": [2, 1, 0], "transition_levels": [{"charges": "+2/+1", "above_valence_band_eV": 0.46, "below_conduction_band_eV": 0.55}, {"charges": "+1/0", "above_valence_band_eV": 0.79, "below_conduction_band_eV": 0.21}]}, "ground_state": {"method": "r²SCAN+rVV10", "program": "our DFT code", "energy_above_hull_meV_per_atom": 11, "magnetic_order": "none"}, "notes_on_the_results": {"notes": ["VASP then ran HSE06 on three of the defect's structures and on the perfect cell, with the atoms held. Those are the states that were stable in r²SCAN or might become so, and the hybrid hasn't tested any other charge. The valence-band top is the perfect cell's highest level, moved by r²SCAN's step from its k-point to the true top, and the gap of 1.0 eV is HSE06's by our DFT code.", "As the Fermi level rises through the gap, the defect's charge goes from +2 to +1, then 0. (+2/+1) lies 0.46 eV above the valence-band top and 0.55 eV below the conduction-band bottom. (+1/0) lies 0.79 eV above the valence-band top and 0.21 eV below the conduction-band bottom. No negative state was found to be stable in the gap.", "Counting from the valence-band top, the study from r²SCAN+rVV10's energies, in the same gap, has (+2/+1) at 0.28 eV; (+1/0) at 0.66 eV.", "At a charge of +2, it has 4 As at 2.47 to 2.52 Å, where In had 4 As at 2.62 Å. At a charge of +1, with one unpaired electron and 77% of the atoms' spin on five As, it has 4 As at 2.51 to 2.60 Å, where In had 4 As at 2.62 Å. At a charge of 0, it has 4 As at 2.56 to 2.72 Å, where In had 4 As at 2.62 Å.", "Not every starting structure settled in the search for a distortion that traps an electron at a charge of +2, so a lower state at a charge of +1 may have been missed.", "The remaining notes are on the crystal's structure and ground state.", "At its size, the gap in r²SCAN+rVV10 is typically 20 to 40% too narrow, by our tests, and can be under half the real one."]}, "run_times": {"this_property": ["Our DFT code, r²SCAN single point, 2 runs (12 atoms): 11 s (36 k-points) and 29 s (135 k-points) on 4 vCPUs (AMD EPYC).", "Our DFT code, r²SCAN single point with band energies (12 atoms, 100 k-points, bands at 150 k-points): 32 s on 16 vCPUs (AMD EPYC).", "Our DFT code, r²SCAN single point with band energies, 2 runs (12 atoms): 19 s (4×4×4 k-mesh, bands at 4 k-points) and 25 s (100 k-points, bands at 5 k-points) on 4 vCPUs (AMD EPYC).", "Our DFT code, HSE06 single point with band energies (12 atoms, 4×4×4 k-mesh, bands at 2 k-points): 3.1 min on 16 vCPUs (AMD EPYC).", "Our DFT code, r²SCAN DFPT Γ-point phonons, permittivity and Born charges with their ground state (12 atoms, 135 k-points, further k-points of its own for the field's response): 3.8 min on 16 vCPUs (AMD EPYC).", "pydefect, finite-size charge corrections, 29 runs: 2 to 3 s each on 4 vCPUs (AMD EPYC), summing to 72 s.", "Its runs, timed or not, include those on the perfect crystal, and the semilocal search for the defect's structures."]}}